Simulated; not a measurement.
{"formula": "MgZnS2", "space_group": "P-4m2", "property": "point defect", "of": {"defect": "Li on Zn's site"}, "method": {"name": "r²SCAN supercell at one k-point, searched from several starting structures in PBEsol, corrected for its size, and set against HSE06's band edges", "program": "VASP 6.6.1, with our DFT code for the band edges and the permittivity, and pydefect 0.10.1 for the correction", "known_error": "Twenty-four acceptors' levels were 0.26 eV from measured ones on average, and mostly too deep, and localised holes were up to 0.8 eV too deep; formation energies were 0.5 eV off for Schottky and Frenkel pairs, nearly all in halides, and a like calculation of neutral oxygen vacancies was 0.8 eV off."}, "notes": ["Charges from +1 to −1 were calculated, in a supercell of 48 atoms whose images lie 10.3 Å apart. There, at one mean-value k-point, away from Γ, VASP relaxed ten defect structures with PBEsol, and then, with r²SCAN, the best at each charge that the defect held. A relaxation stops, often at its first step in the second functional, once it is predicted to gain under 4 meV more in the first or 8 meV in the second, and that gain is counted. One that runs out of steps may have up to 50 meV left. The size correction (after Kumagai and Oba) uses a static permittivity of 7.2 to 7.5 by axis.", "The remaining notes are on the crystal's structure and ground state.", "The gap in r²SCAN is typically 20 to 30% too narrow, by our tests."], "caution": "Some of these results are doubtful; see the notes after them.", "values": {"host_band_gap_eV": 3.81, "stable_charges": [0, -1], "further_charges_may_be_stable": true, "transition_levels": [{"charges": "0/-1", "above_valence_band_eV": 0.83, "below_conduction_band_eV": 2.97, "kind": "hole localised at the defect"}], "formation_energy_with_fermi_level_at_valence_band_top_eV": {"+1": 1.39, "0": 1.15, "-1": 1.98}, "formation_energy_with_fermi_level_in_mid_gap_eV": 0.07, "growth_for_these_energies": {"favours_the_defect": "most", "chemical_potentials_from_elements_at_0_K_eV": {"Li": -2.27, "Zn": -1.96}, "in_equilibrium_with": ["the phases into which the crystal would decompose, in its place", "elemental S", "solid ZnS from the Materials Project", "solid Li₂S from the Materials Project"]}, "unpaired_electrons": {"0": 1, "-1": 0}, "capture_of_a_carrier": {"charge_before": 0, "captures": "electron", "zero_phonon_line_eV": 2.97, "relaxation_energy_eV": 0.6, "mean_phonon_energy_meV": 32, "huang_rhys_factor": 18.6, "classical_barrier_to_nonradiative_capture_eV": 2.33, "emission_peak_if_radiative_eV": 2.37, "emission_width_at_300_K_eV": 0.44}}, "structure": {"cell": {"a": 3.901, "c": 5.545}, "sites": [["Mg", "1a", 0, 0, 0], ["Zn", "1c", 0.5, 0.5, 0.5], ["S", "2g", 0, 0.5, 0.2626]], "relaxed_in": "r²SCAN", "starting_structure": "a calculated one from the Materials Project"}, "ground_state": {"method": "r²SCAN", "program": "our DFT code", "energy_above_hull_meV_per_atom": 31, "magnetic_order": "none"}, "notes_on_the_results": {"notes": ["Aligned by the mean electrostatic potential, HSE06's valence-band top lies 0.46 eV below r²SCAN's, and its conduction-band bottom 0.13 eV above r²SCAN's, whose gap is 3.22 eV with the supercell's settings. Unless it is said below, a deep level stays put while those edges move, so its depth changes by that edge's shift.", "At the level (0/−1) the hole is localised on a single S (one with 1 Li, 2 Mg and 1 Zn neighbours). Its energy is taken from the orbital that it empties, in the distorted cell with that orbital filled, since r²SCAN would spread it out, and moves with the valence-band top from r²SCAN to HSE06. It isn't known whether the defect can turn positive, since no starting structure put a second hole into the first one's distortion.", "At a charge of −1, it has 4 S at 2.42 Å, where Zn had 4 S at 2.35 Å. At a charge of 0 the defect has the localised hole. 64% of its orbital is on one S, with 8% on another S nearby. The first S's bond to Zn, of 2.30 Å, lengthens by 0.07 Å, its 2 bonds to Mg, of 2.39 Å, lengthen by 0.09 Å, and its bond to Li, of 2.41 Å, lengthens by 0.46 Å. The S moves 0.29 Å relative to those neighbours.", "At a charge of +1 it or the atoms near it can rearrange, but the best such structure that was found misses being stable by 0.24 eV where it comes nearest: it has 4 S at 2.29 to 2.42 Å, where Zn had 4 S at 2.35 Å, and lies 0.5 Å off the site, and 2 S atoms have moved 0.9 Å off their sites, and two S have formed a bond of 2.14 Å.", "These energies put the crystal 31 meV per atom above its competing phases of other formulas, so it is taken as level with them, which narrows the chemical potentials' range or fixes them.", "At a charge of 0 the defect can capture an electron from the conduction-band bottom, which frees 2.97 eV. The atoms then move, by 2.5 amu^½ Å in mass-weighted distance, and give 0.60 eV to phonons, so the emission peaks at 2.37 eV. Of that relaxation, 0.16 eV is the correction for the cell's size, mostly for the ions' polarisation beyond it. The motion and its forces are only those within the cell. By the forces that set off that motion, the phonons' mean energy is 32 meV, and so the Huang–Rhys factor is 19. That makes the band 0.33 eV wide at half its height in the cold, and 0.44 eV at 300 K. The two states' parabolas cross 2.3 eV up, which is the classical barrier to capture without light. Any error in HSE06's gap passes into these energies. Stiff modes rule the phonons' mean energy, so the Huang–Rhys factor is a lower bound. In our tests in GaN, this method's emission peaks were 0.15 to 0.9 eV too low.", "With the Fermi level less than 1.83 eV below the conduction-band bottom its energy is below zero, so it would form until it had pushed the Fermi level back.", "Only the nearest neighbours are listed, so longer bonds may be left out. HSE06 often makes so wide a gap too narrow, by a few tenths of an eV or, in the widest, by over 2 eV, so levels may lie further from one edge or both than is given, and one just inside the true gap may be missed. The edges' error also passes into the formation energies of charged states, and of those with a shallow or localised carrier."]}, "run_times": {"this_property": ["Our DFT code, r²SCAN single point (4 atoms, 96 k-points): 4 s on 4 vCPUs (AMD EPYC).", "Our DFT code, HSE06 single point (4 atoms, 64 k-points): 4 s on 16 vCPUs (AMD EPYC).", "Our DFT code, r²SCAN single point with band energies (4 atoms, 216 k-points, bands at 4 k-points): 5 s on 4 vCPUs (Intel Xeon 6975P-C).", "Our DFT code, r²SCAN DFPT Γ-point phonons, permittivity and Born charges with their ground state (4 atoms, 96 k-points, further k-points of its own for the field's response): 24 s on 4 vCPUs (Intel Xeon 6975P-C).", "pydefect, finite-size charge corrections, 13 runs: 2 to 3 s each on 4 vCPUs, summing to 31 s.", "Its runs, timed or not, include those on the perfect crystal, and any on an element, but not those behind its hull of competing phases."]}}